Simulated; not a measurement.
{"step": "RhF6* + Al* → RhF5* + AlF*", "face": "RhAl(110)", "about": "Part of a network of reactions for the thermal atomic layer deposition of RhAl on itself. The slab was cut from the crystal at rev-vdW-DF2's lattice (a = 2.990 Å), and is 6.4 Å thick, with its lowest 50% of atoms held and Al and Rh outermost. In rev-vdW-DF2 it had the lowest surface energy of 8 endings of 5 low-index faces that aren't polar, each in its smallest cell, at chemical potentials midway between those of the film's equilibria with its two neighbouring solids. In rev-vdW-DF2's tests of this slab with Cl, CO and an adatom, a finer k-mesh than the energies' moved an energy of adsorption by up to 0.04 eV (2.3%), a wider cell (where the site was the same) by 0.009 eV (0.5%), and more held layers by 0.06 eV (3.7%), where the percentages are of those energies' mean size.", "method": "Plane-wave PAW DFT in our DFT code. rev-vdW-DF2 made the structures and vibrations, from starts that learned potentials proposed, and r²SCAN+rVV10, optB88-vdW and RPBE are single points on those structures. optB88-vdW is close kin to rev-vdW-DF2, so their agreement shows little, and RPBE has no dispersion, so it binds large fragments too weakly. A star marks what is adsorbed. Each fragment is alone in its cell on a clean face, where a film that grows is crowded and rough. Energies are electronic, with no zero-point energy unless they say so. The slab is Al32Rh32, with its lowest 32 atoms held, in a cell of 1.01 nm² by 22.5 Å, with a dipole correction. Its k-mesh is 2×2 shifted for structures and 3×3 for energies, which are extrapolated from a Gaussian smearing of 0.2 eV. Each energy had a search for lower electronic states. rev-vdW-DF2's also tested for a magnet, and the other methods have spin only where it found one. Reactants and products are each at their lowest found, and apart, from runs that aren't among those timed here. For a metal complex that any cycle doses, a whole silane, H2, O2, O3 and N2O, that is only among the forms in which it lands from the gas.", "search": "The learned potential PET-MAD began 36 scans and 80 guesses with the bonds half made, and refined the lowest.", "known_errors": ["Against 9 binding energies of H, O and small molecules on Ru, Rh and Ir, derived from measurements, the mean absolute error was 0.33 eV (29% of the mean size) in rev-vdW-DF2, 0.49 (43%) in r²SCAN+rVV10, 0.33 (29%) in optB88-vdW and 0.29 (25%) in RPBE. In rev-vdW-DF2, all of them were too strong. RPBE's error is mostly that of NH₃ and two alkanes, which it binds too weakly or not at all. In rev-vdW-DF2, 7 differences between them of over 0.2 eV (0.61 on average) were 25% off, and 100% had the right sign. So rev-vdW-DF2 missed our pass mark (0.2 eV and 25%, with differences under 50% off and 85% right in sign). Trends between faces are barely tested. No measured case had a halogen, a precursor or a large ligand, or was on Mo or a compound.", "In all 26 whole reactions that were checked against tabulated enthalpies (of metal halides, carbonyls and RuO₄), all four methods put the way from the gaseous precursor to the film too far uphill, by a mean 1.6 to 1.9 eV a molecule (47% to 57% of the mean size). Their spread doesn't show this error, and how it's shared among the steps is unknown.", "A random 162 steps were searched again on PET-MAD alone, about three times as hard and from another seed. In rev-vdW-DF2 its top was over 0.1 eV lower (about 14% of a typical barrier) in 24, and that much higher in 11. Only 10 of the lower ones were converged saddles that lead to the products, and those were at most 0.5 eV lower.", "As a test of the program alone, VASP made r²SCAN+rVV10 single points on the same structures for 1099 steps of smaller fragments without spin. Its barriers differed from our DFT code's by a mean 0.004 eV (0.6% of their mean size), and by at most 0.03."], "outcome": "Its barrier is unknown, which doesn't show that the step is slow. The search with the potential found no path from these reactants to these products.", "reaction_energy_eV": {"rev-vdW-DF2": -4.72, "r²SCAN+rVV10": -5.01, "optB88-vdW": -4.83, "RPBE": -4.83, "range": "0.29 eV, 6% of their mean size (0.29 eV without RPBE)", "signs": "agree"}, "notes": ["RhF6* is taken as it lands from the gas, with no full bond from its Rh to the slab. A form with one may be much lower, and may be the one in which it lands on another face."], "run_times": ["a search for a fragment's poses with the learned potential PET-MAD (71 atoms): 1,091 s on 16 vCPUs (AMD EPYC).", "a search for a step's saddles with the learned potential PET-MAD (72 atoms): 1,474 s on 16 vCPUs (AMD EPYC)."]}